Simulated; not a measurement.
{"formula": "Pd9Ge2Bi", "space_group": "P4/mmm", "property": "plasma frequency and Fermi velocity", "method": {"name": "r²SCAN", "program": "The DFT code and BoltzTraP2 26.3.1", "known_error": "In our tests on 28 metals, its plasma frequencies missed the measured ones by 13% in the median and were mostly too high, most of all in the magnets Fe and FeSn, at 1.7 and 2.6 times the measured."}, "notes": ["BoltzTraP2 interpolated the bands from 288 irreducible k-points. The sums over the Fermi surface are at 300 K, without spin–orbit coupling. The plasma frequency is Drude's, unscreened. All electrons are taken to have one mean free path λ, which isn't calculated. Correlations that make electrons heavier are left out."], "structure": {"cell": {"a": 3.985, "c": 11.799}, "sites": [["Pd", "1a", 0, 0, 0], ["Pd", "2e", 0, 0.5, 0.5], ["Pd", "2g", 0, 0, 0.3394], ["Pd", "4i", 0, 0.5, 0.181], ["Ge", "2h", 0.5, 0.5, 0.341], ["Bi", "1c", 0.5, 0.5, 0]], "relaxed_in": "r²SCAN", "starting_structure": "a calculated one from the Alexandria database"}, "values": {"plasma_frequency_eV": 2.93, "rms_fermi_velocity_1e5_m_per_s": 4.59, "resistivity_times_mean_free_path_1e-16_ohm_m2": 27.5, "lowest_plasma_frequency_eV": 2.46, "highest_plasma_frequency_eV": 3.14, "resistivity_times_mean_free_path_along_best_axis_1e-16_ohm_m2": 23.7, "resistivity_times_mean_free_path_along_worst_axis_1e-16_ohm_m2": 40.2}, "ground_state": {"method": "r²SCAN", "program": "dft", "energy_above_hull_meV_per_atom": 70, "magnetic_order": "none"}, "notes_on_the_results": {"notes": ["The plasma frequency is 3.14 eV in the ab plane and 2.46 along c, with a root mean square of 2.93. On their own k-mesh, these sums have 0.24 states per eV and atom at the Fermi level.", "The resistivity times λ is 23.7 × 10⁻¹⁶ Ω m² in the ab plane and 40.2 along c, with a harmonic mean of 27.5."]}, "run_times": {"this_property": ["r²SCAN single point with band energies (12 atoms, 256 k-points, bands at 50 k-points): 42 s on 4 vCPUs (Intel Xeon).", "r²SCAN single point with band energies, 4 runs (12 atoms, 256 k-points): from 10 s (bands at 126 k-points) to 40 s (bands at 320 k-points) on 16 vCPUs, summing to 1.7 min.", "BoltzTraP2, band interpolation and Boltzmann transport, 3 runs (12 atoms, 9 bands): from 3 s (50 irreducible k-points) to 3 s (288 irreducible k-points) on 4 vCPUs (AMD EPYC), summing to 9 s.", "Together these used 31 vCPU-minutes."]}}